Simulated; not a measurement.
{"formula": "Ca3Rh4Si4", "space_group": "I-43m", "property": "electric field gradients and quadrupole couplings", "method": {"name": "r²SCAN", "program": "dft", "known_error": "In our tests on 74 crystals, 83 quadrupole couplings of various elements lay typically 10% from the measured ones, and within 25% four times in five, though small ones can be far off."}, "notes": ["The gradients are for atoms at rest. Vzz is the tensor's principal value of largest size. A coupling is the size of eQVzz/h, for the isotope's tabulated quadrupole moment Q (Stone, IAEA, INDC(NDS)-0833, 2021)."], "caution": "Some of these results are doubtful; see the notes after them.", "structure": {"cell": {"a": 7.405}, "sites": [["Ca", "6b", 0, 0.5, 0.5], ["Rh", "8c", 0.139, 0.139, 0.139], ["Si", "8c", 0.3175, 0.3175, 0.3175]], "relaxed_in": "r²SCAN", "starting_structure": "a calculated one from the Open Quantum Materials Database"}, "values": {"sites": {"Ca": {"Vzz_1e21_V_per_m2": -6.69, "asymmetry": 0.0, "Vzz_axis": "along ⟨100⟩", "isotope": "43Ca", "quadrupole_coupling_size_MHz": 6.6, "highest_NQR_line_MHz": 1.41}, "Rh": {"Vzz_1e21_V_per_m2": -2.29, "asymmetry": 0.0}, "Si": {"Vzz_1e21_V_per_m2": -4.81, "asymmetry": 0.0}}}, "ground_state": {"method": "r²SCAN", "program": "dft", "energy_above_hull_meV_per_atom": 13, "magnetic_order": "none"}, "notes_on_the_results": {"notes": ["Among the atoms of Ca, Vzz lies along 3 different directions.", "At Rh and Si, a coarser mesh of k-points may change the gradient by up to a quarter, or by 0.04 × 10²¹ V/m² where it is small."]}, "run_times": {"this_property": ["r²SCAN single point with electric field gradients, 2 runs (11 atoms): 13 s (8×8×8 k-mesh) and 19 s (10×10×10 k-mesh) on 4 vCPUs (AMD EPYC)."]}}